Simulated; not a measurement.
{"formula": "Tm2Zn17", "space_group": "P6_3/mmc", "property": "plasma frequency and Fermi velocity", "method": {"name": "r²SCAN", "program": "Our DFT code and BoltzTraP2 26.3.1", "known_error": "In our tests on 28 metals, its plasma frequencies missed the measured ones by 13% in the median and were mostly too high, most of all in the magnets Fe and FeSn, at 1.7 and 2.6 times the measured."}, "notes": ["BoltzTraP2 interpolated the bands from 3542 irreducible k-points. The sums over the Fermi surface are at 300 K, without spin–orbit coupling. The plasma frequency is Drude's, unscreened. All electrons are taken to have one mean free path λ, which isn't calculated. Correlations that make electrons heavier are left out.", "The remaining notes are on the crystal's structure and ground state.", "Tm is calculated as trivalent, with its 4f electrons held in the core, so their moment and levels are left out. Its PAW file is pslibrary's, regenerated with an added f projector that was set by agreement with VASP."], "values": {"plasma_frequency_eV": 4.11, "rms_fermi_velocity_1e5_m_per_s": 6.5, "resistivity_times_mean_free_path_1e-16_ohm_m2": 20.4, "lowest_plasma_frequency_eV": 4.03, "highest_plasma_frequency_eV": 4.27, "resistivity_times_mean_free_path_along_best_axis_1e-16_ohm_m2": 19.2, "resistivity_times_mean_free_path_along_worst_axis_1e-16_ohm_m2": 21.0}, "structure": {"cell": {"a": 8.813, "c": 8.602}, "sites": [["Tm", "2b", 0, 0, 0.25], ["Tm", "2c", "1/3", "2/3", 0.25], ["Zn", "4f", "1/3", "2/3", 0.6005], ["Zn", "6g", 0.5, 0, 0], ["Zn", "12j", 0.3666, 0.0376, 0.25], ["Zn", "12k", 0.162, 0.324, 0.0205]], "relaxed_in": "r²SCAN", "starting_structure": "a calculated one from the Materials Project"}, "ground_state": {"method": "r²SCAN", "program": "our DFT code", "energy_above_hull_meV_per_atom": 0, "magnetic_order_without_4f_moments": "none"}, "notes_on_the_results": {"notes": ["The plasma frequency is 4.03 eV in the ab plane and 4.27 along c, with a root mean square of 4.11. On their own k-mesh, these sums have 0.23 states per eV and atom at the Fermi level.", "The resistivity times λ is 21.0 × 10⁻¹⁶ Ω m² in the ab plane and 19.2 along c, with a harmonic mean of 20.4."]}, "run_times": {"this_property": ["Our DFT code, r²SCAN single point with band energies, 16 runs (38 atoms, 5×5×5 k-mesh): from 33 s (bands at 24 k-points) to 8.4 min (bands at 1,180 k-points) on 16 vCPUs, summing to 65 min.", "BoltzTraP2, band interpolation and Boltzmann transport, 6 runs (38 atoms, 9 bands): from 3 s (24 irreducible k-points) to 17 s (1,360 irreducible k-points) on 4 vCPUs, summing to 40 s.", "BoltzTraP2, band interpolation and Boltzmann transport (38 atoms, 9 bands, 3,542 irreducible k-points): 78 s on 32 vCPUs (Intel Xeon).", "Together these used 18 vCPU-hours."]}}